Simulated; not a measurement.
{"formula": "La2Zn5Al3", "space_group": "P-4m2", "property": "orbital make-up of the electronic states", "method": {"name": "r²SCAN, with Löwdin's projections of the states", "program": "our DFT code", "known_error": "In our tests on 61 crystals, our DFT code and VASP agreed within 0.05 eV on a centre and 1 point on a share nine times in ten, but another choice of orbitals often changes a share by 10 to 60% of itself, and typically moves a centre by 0.1 eV, or by 0.3 for an early metal's d and 0.7 for a metal's p."}, "notes": ["Our DFT code projects the states on free atoms' orbitals, made orthogonal by Löwdin's method, and our own script averages over energy, so counts and shares are approximate.", "A shell's centre is the mean energy of the middle 80% of its filled states, over all its element's atoms, and its marks are the means around their 10% and 90% points. Its count includes its share of the bonds, so a formally empty shell has one too.", "In our tests against measurement (in arXiv:1505.05245 and arXiv:2007.11150), r²SCAN put the d states of Zn and Cd 1.6 to 3.2 eV too high.", "Energies are from the Fermi level, and states are counted down to −12 eV, or −17 for La 5d, Zn 3d and Al 3p. A shell may have gaps between its marks, so its centre is a mean and needn't be a level. Weight in a distant band can pull a mark far out, and the centre too.", "Densities of states are of both spins, and are converged to about 5%, except beside narrow peaks and in dips. Those at the Fermi level are averaged over about 0.1 eV, so beside a steep edge they take in its tail.", "The rest of the states lies in shells that aren't named, such as most elements' outer s, or in no orbital, as between the atoms. Most metals' empty p shells aren't projected on, so their neighbours' counts and shares take in part of that weight.", "The d shell of La is wide enough to take in part of the neighbours' states, so its weight in the filled states and at the Fermi level can be too high.", "The f shell of La is empty in the free atom, so its count is mixed in from other states, and its weight in the filled states and at the Fermi level depends much on the projection."], "structure": {"cell": {"a": 4.34, "c": 10.563}, "sites": [["La", "2g", 0, 0.5, 0.2435], ["Zn", "1a", 0, 0, 0], ["Zn", "1b", 0.5, 0.5, 0], ["Zn", "1c", 0.5, 0.5, 0.5], ["Zn", "2g", 0, 0.5, 0.8776], ["Al", "1d", 0, 0, 0.5], ["Al", "2g", 0, 0.5, 0.6417]], "relaxed_in": "r²SCAN", "starting_structure": "a calculated one from the Alexandria database"}, "values": {"filled_shells": {"La 5d": {"electrons_per_atom": 2.7, "centre_eV": -1.92, "lower_mark_eV": -6.0, "upper_mark_eV": -0.3}, "La 4f": {"electrons_per_atom": 0.1, "centre_eV": -1.46, "lower_mark_eV": -4.7, "upper_mark_eV": -0.2}, "Zn 3d": {"electrons_per_atom": 9.9, "centre_eV": -7.34, "lower_mark_eV": -7.7, "upper_mark_eV": -6.8}, "Al 3p": {"electrons_per_atom": 2.5, "centre_eV": -2.8, "lower_mark_eV": -6.8, "upper_mark_eV": -0.7}}, "states_at_the_fermi_level_per_eV_per_atom": 0.4, "mean_states_per_eV_per_atom_in_ranges_from_the_fermi_level": {"−1.5 to 0 eV": 0.5, "−0.3 to 0 eV": 0.43, "0 to 0.3 eV": 0.37, "0 to 1.5 eV": 0.34}, "shares_at_the_fermi_level_percent": {"La 5d": 47, "Al 3p": 18, "La 4f": 4, "Zn 3d": 1, "the rest": 30}, "states_at_the_fermi_level_per_eV_per_atom_of_its_element": {"La 5d": 0.93, "La 4f": 0.086, "Zn 3d": 0.01, "Al 3p": 0.23}}, "ground_state": {"method": "r²SCAN", "program": "our DFT code", "energy_above_hull_meV_per_atom": 48, "magnetic_order": "none"}, "notes_on_the_results": {"notes": ["Within 1.5 eV of the Fermi level the density of states, per eV and atom and averaged over about 0.1 eV, is highest (0.72) at −0.65 eV. It stays above half of that from −2.43 to +0.18 eV, which reaches beyond those 1.5 eV. Within 1.5 eV of the Fermi level it is lowest (0.24) at +0.60 eV.", "The remaining notes are on the crystal's structure and ground state.", "Another structure of this formula, one from Alexandria in space group Ibam, lies 30 meV per atom below the crystal."]}, "run_times": {"this_property": ["Our DFT code, r²SCAN single point with density of states (10 atoms, 256 k-points, 1,575-point k-mesh for the density of states): 17 s on 16 vCPUs (AMD EPYC)."]}}